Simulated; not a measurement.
{"formula": "GaAl2As3", "space_group": "Cc", "property": "relaxed structure and formation energy", "method": {"name": "r²SCAN", "program": "dft", "known_error": "On compounds other than oxides and halides in our tests, it missed measured formation enthalpies by 0.06 eV per atom and volumes by 1.6% on average. Its competing phases and elements may have used one too. Put on one zero, their energies agreed within 0.13 meV per atom in nine of ten, but about one magnetic run in fifty ended in another state."}, "notes": ["A learned potential took the relaxation's first steps, and DFT finished it. No distortion of lower symmetry was looked for, except any that an order of spins or orbitals brings, so the crystal may be unstable against one.", "The hull is built from a list of measured and predicted phases of these elements, in the same method. Most of those were relaxed by a learned potential and then loosely by DFT, which in a few left the potential's cell as it was.", "A label such as Al1 counts that element's sites, in the structure's order.", "Our list of phases has no other structure of this formula, so none was compared.", "The gap in r²SCAN is typically 20 to 30% too narrow, by our tests."], "values": {"formation_energy_eV_per_atom": -0.565, "energy_above_hull_meV_per_atom": 3, "cohesive_energy_eV_per_atom": 3.67, "band_gap_eV": 1.79, "gap_is_direct": false, "least_direct_gap_eV": 2.03, "density_g_per_cm3": 4.22, "volume_Å3_per_atom": 22.85, "magnetic_order": "none", "dimensions_of_bonding": 3, "is_polar": true, "nearest_neighbours_Å": {"Al–As": 2.46, "Ga–As": 2.46}, "neighbours": {"Ga": "4 As at 2.46 Å [GaAs₄ tetrahedron]", "Al1": "4 As at 2.46 Å [AlAs₄ tetrahedron]", "Al2": "4 As at 2.46 Å [AlAs₄ tetrahedron]", "As1": "2 Ga at 2.46 Å and 2 Al at 2.46 Å", "As2": "3 Al at 2.46 Å and 1 Ga at 2.46 Å", "As3": "3 Al at 2.46 Å and 1 Ga at 2.46 Å"}, "lowest_mixture_of_other_formulas": [{"formula": "AlAs", "space_group": "F-43m", "share_of_atoms": 0.667, "formation_energy_eV_per_atom": -0.626, "structure_is_from": "the Materials Project"}, {"formula": "GaAs", "space_group": "F-43m", "share_of_atoms": 0.333, "formation_energy_eV_per_atom": -0.454, "structure_is_from": "the Materials Project"}], "energy_above_that_mixture_meV_per_atom": 3}, "structure": {"cell": {"a": 6.948, "b": 12.043, "c": 6.948, "beta": 109.41}, "sites": [["Ga", "4a", 0, 0.0831, 0], ["Al", "4a", 0.0001, 0.2499, 0.4999], ["Al", "4a", 0.4993, 0.0834, 0.4999], ["As", "4a", 0.3745, 0.4166, 0.1248], ["As", "4a", 0.3749, 0.2501, 0.6251], ["As", "4a", 0.3752, 0.0834, 0.125]], "relaxed_in": "r²SCAN", "before_relaxation": {"source": "a calculated one from the Alexandria database", "space_group": "Cc", "cell": {"a": 7.029, "b": 12.172, "c": 7.029, "beta": 109.5}, "sites": [["Ga", "4a", 0, 0.0834, 0], ["Al", "4a", 0.0002, 0.25, 0.5001], ["Al", "4a", 0.4995, 0.0832, 0.5001], ["As", "4a", 0.3742, 0.4163, 0.1242], ["As", "4a", 0.3747, 0.2494, 0.6256], ["As", "4a", 0.3761, 0.0835, 0.1257]]}}, "notes_on_the_results": {"notes": ["Through its 4 As, Ga shares corners with 2 Ga (Ga–As–Ga 109°) and 10 Al. Through its 4 As, each Al shares corners with 5 Ga and 7 Al (Al–As–Al 109 to 110°).", "The formation energy is relative to α-Ga, fcc Al and black As (not its usual form).", "The relaxed crystal is itself among the listed phases, one from Alexandria.", "No moments survive from a start with parallel spins.", "The band gap is indirect, from Γ to the zone-boundary point k = (0, 1, 0). The least direct gap lies at Γ. Here k is in the reciprocal axes of the conventional cell."]}, "run_times": {"relaxation_and_ground_state": ["The learned potential PET-MAD, first guess at the structure, which DFT may not use (12 atoms): 11 s on 4 vCPUs (Intel Xeon).", "r²SCAN single point, 2 runs (12 atoms): 23 s (32 k-points, spin-polarised) and 27 s (135 k-points) on 4 vCPUs (AMD EPYC).", "r²SCAN relaxation (12 atoms, 32 k-points, 4 steps): 15 s on 4 vCPUs (AMD EPYC).", "r²SCAN single point with band energies (12 atoms, 36 k-points, bands at 65 k-points): 11 s on 16 vCPUs (AMD EPYC).", "r²SCAN single point with band energies, 5 runs (12 atoms, 36 k-points): from 15 s (bands at 15 k-points) to 18 s (bands at 26 k-points) on 4 vCPUs (AMD EPYC), summing to 78 s.", "Together these used 13 vCPU-minutes."]}}